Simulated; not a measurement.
{"formula": "Na3OBr", "space_group": "Pm-3m", "property": "elastic stiffness", "method": {"name": "r²SCAN, from the stresses under strains of about 1% with the atoms relaxed, at 0 K", "program": "dft", "known_error": "In our tests of r²SCAN on semiconductors and insulators without moments, the bulk modulus was typically 6% from the measured one (167 crystals), and the shear modulus 4%, mostly too high (57)."}, "notes": ["The constants are the independent ones, in Voigt's notation.", "The first three moduli are a polycrystal's, as Hill's means of Reuss's and Voigt's bounds, and they give the sound speeds and the Debye temperature. The hydrostatic bulk modulus is a single crystal's, in the limit of zero pressure. The minimum conductivity is Cahill's estimate of what vibrations alone would carry in the same solid fully disordered, at high temperature, and isn't the crystal's.", "An elastically stable crystal can still have unstable vibrations.", "The remaining notes are on the crystal's structure and ground state.", "The gap in r²SCAN is typically 20 to 30% too narrow, by our tests."], "values": {"bulk_modulus_GPa": 36.1, "shear_modulus_GPa": 25.5, "young_modulus_GPa": 61.9, "poisson_ratio": 0.21, "elastically_stable": true, "elastic_constants_GPa": {"C11": 74.7, "C12": 16.8, "C44": 23.4}, "density_g_per_cm3": 2.93, "hydrostatic_bulk_modulus_GPa": 36.1, "bulk_modulus_bounds_GPa": [36.1, 36.1], "shear_modulus_bounds_GPa": [25.3, 25.6], "universal_anisotropy_index": 0.06, "bulk_over_shear_modulus": 1.42, "young_moduli_along_x_y_z_GPa": [68.5, 68.5, 68.5], "linear_compressibilities_along_x_y_z_per_TPa": [9.23, 9.23, 9.23], "longitudinal_sound_speed_km_per_s": 4.89, "transverse_sound_speed_km_per_s": 2.95, "mean_sound_speed_km_per_s": 3.26, "debye_temperature_K": 366, "minimum_lattice_thermal_conductivity_W_per_m_K": 0.85}, "measured": ["Measured: bulk modulus 58.6 GPa (cubic)."], "structure": {"cell": {"a": 4.536}, "sites": [["Na", "3c", 0, 0.5, 0.5], ["O", "1b", 0.5, 0.5, 0.5], ["Br", "1a", 0, 0, 0]], "relaxed_in": "r²SCAN", "starting_structure": "a calculated one from the Materials Project"}, "ground_state": {"method": "r²SCAN", "program": "dft", "energy_above_hull_meV_per_atom": 0, "magnetic_order": "none"}, "run_times": {"this_property": ["r²SCAN relaxation in a fixed cell for the elastic constants, 2 runs (5 atoms, 256 k-points, 1 step): 7 to 8 s each on 4 vCPUs (AMD EPYC)."]}}